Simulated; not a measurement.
{"formula": "K3LiIrO4", "space_group": "C2/c", "property": "infrared spectrum", "method": {"name": "r²SCAN, from the harmonic vibrations at Γ and the Born charges, with those charges from Berry phases, and with the electronic permittivity in HSE06", "program": "dft", "known_error": "In our tests of r²SCAN on 200 measured infrared and Raman lines of 41 crystals, half of the frequencies were within 1.6% and nine in ten within 7%, soft ones worst, but no intensity was compared with a measurement; none of those tests was on a magnet."}, "notes": ["In our tests HSE06's electronic permittivity was 5% below the measured one in MnO, and 7 to 25% below PBEsol+U's in four oxides.", "By symmetry, the optical modes are 11Ag + 13Bg, seen in Raman spectra alone; and 13Au + 14Bu, seen in infrared spectra alone.", "Only a few kinds of bond are examined in naming a mode's motion, so it may also stretch others.", "The lines are at their harmonic, transverse frequencies. Stability away from Γ wasn't calculated. Intensities are areas, averaged over directions and for a mole of the formula as it's written. A relative one has the largest as 100, and is null where symmetry forbids the line. Brackets give the direction of the field that is absorbed. Only the main shares of the kinetic energy are given.", "The values leave out spin–orbit coupling.", "The remaining notes are on the crystal's structure and ground state.", "With spin–orbit coupling a gap in r²SCAN is usually too narrow, so it needn't be nearer the real one than the gap without.", "The magnetic orders were compared without spin–orbit coupling, which is strong on Ir, and can change which is lowest.", "r²SCAN can choose the wrong magnetic order, or give one to a crystal that really has none."], "caution": "The crystal's structure or ground state is in some doubt; see the notes after the results.", "structure": {"cell": {"a": 10.671, "b": 9.657, "c": 5.876, "beta": 104.23}, "sites": [["K", "4e", 0, 0.0953, 0.25], ["K", "8f", 0.1545, 0.4111, 0.4751], ["Li", "4e", 0, 0.7691, 0.25], ["Ir", "4c", 0.25, 0.25, 0], ["O", "8f", 0.0886, 0.3237, 0.0296], ["O", "8f", 0.1575, 0.1381, 0.7436]], "relaxed_in": "r²SCAN", "starting_structure": "a calculated one from the Materials Project"}, "values": {"infrared_active_lines": 27, "strongest_line_cm-1": 553, "its_intensity_km_per_mol": 1808, "total_intensity_km_per_mol": 3914, "highest_polar_longitudinal_frequency_cm-1": 708, "lines": [{"frequency_cm-1": 61, "symmetry": "Bu (⊥ b)", "relative_intensity": 3, "raman_active": false, "kinetic_energy": "K 79%"}, {"frequency_cm-1": 79, "symmetry": "Bg", "relative_intensity": null, "raman_active": true, "kinetic_energy": "K 88%"}, {"frequency_cm-1": 81, "symmetry": "Au (∥ b)", "relative_intensity": 0, "raman_active": false, "kinetic_energy": "Ir 77%"}, {"frequency_cm-1": 84, "symmetry": "Bu (⊥ b)", "relative_intensity": 1, "raman_active": false, "kinetic_energy": "Ir 66%, K 20%"}, {"frequency_cm-1": 93, "symmetry": "Bg", "relative_intensity": null, "raman_active": true, "kinetic_energy": "K 72%, O 27%"}, {"frequency_cm-1": 102, "symmetry": "Bu (⊥ b)", "relative_intensity": 5, "raman_active": false, "kinetic_energy": "K 79%, Ir 16%"}, {"frequency_cm-1": 107, "symmetry": "Ag", "relative_intensity": null, "raman_active": true, "kinetic_energy": "O 53%, K 45%"}, {"frequency_cm-1": 111, "symmetry": "Au (∥ b)", "relative_intensity": 0, "raman_active": false, "kinetic_energy": "Ir 51%, K 39%"}, {"frequency_cm-1": 113, "symmetry": "Bg", "relative_intensity": null, "raman_active": true, "kinetic_energy": "K 83%, O 17%"}, {"frequency_cm-1": 116, "symmetry": "Au (∥ b)", "relative_intensity": 0, "raman_active": false, "kinetic_energy": "K 66%, Ir 28%"}, {"frequency_cm-1": 121, "symmetry": "Bu (⊥ b)", "relative_intensity": 0, "raman_active": false, "kinetic_energy": "K 90%"}, {"frequency_cm-1": 121, "symmetry": "Ag", "relative_intensity": null, "raman_active": true, "kinetic_energy": "K 97%"}, {"frequency_cm-1": 131, "symmetry": "Au (∥ b)", "relative_intensity": 4, "raman_active": false, "kinetic_energy": "K 78%, Ir 20%"}, {"frequency_cm-1": 133, "symmetry": "Bg", "relative_intensity": null, "raman_active": true, "kinetic_energy": "K 84%, O 16%"}, {"frequency_cm-1": 137, "symmetry": "Ag", "relative_intensity": null, "raman_active": true, "kinetic_energy": "K 69%, O 29%"}, {"frequency_cm-1": 137, "symmetry": "Bu (⊥ b)", "relative_intensity": 0, "raman_active": false, "kinetic_energy": "K 72%, O 15%"}, {"frequency_cm-1": 139, "symmetry": "Bg", "relative_intensity": null, "raman_active": true, "kinetic_energy": "O 73%, K 25%"}, {"frequency_cm-1": 145, "symmetry": "Au (∥ b)", "relative_intensity": 3, "raman_active": false, "kinetic_energy": "K 73%, Ir 16%"}, {"frequency_cm-1": 147, "symmetry": "Ag", "relative_intensity": null, "raman_active": true, "kinetic_energy": "K 83%"}, {"frequency_cm-1": 151, "symmetry": "Bu (⊥ b)", "relative_intensity": 5, "raman_active": false, "kinetic_energy": "K 72%, Ir 22%"}, {"frequency_cm-1": 159, "symmetry": "Ag", "relative_intensity": null, "raman_active": true, "kinetic_energy": "K 68%, O 32%"}, {"frequency_cm-1": 175, "symmetry": "Au (∥ b)", "relative_intensity": 0, "raman_active": false, "kinetic_energy": "K 88%"}, {"frequency_cm-1": 175, "symmetry": "Bg", "relative_intensity": null, "raman_active": true, "kinetic_energy": "K 90%"}, {"frequency_cm-1": 183, "symmetry": "Bu (⊥ b)", "relative_intensity": 0, "raman_active": false, "kinetic_energy": "O 77%, K 18%"}, {"frequency_cm-1": 188, "symmetry": "Bg", "relative_intensity": null, "raman_active": true, "kinetic_energy": "K 51%, O 49%"}, {"frequency_cm-1": 197, "symmetry": "Ag", "relative_intensity": null, "raman_active": true, "kinetic_energy": "O 70%, K 28%"}, {"frequency_cm-1": 220, "symmetry": "Au (∥ b)", "relative_intensity": 0, "raman_active": false, "kinetic_energy": "O 78%"}, {"frequency_cm-1": 240, "symmetry": "Bu (⊥ b)", "relative_intensity": 4, "raman_active": false, "kinetic_energy": "O 77%"}, {"frequency_cm-1": 245, "symmetry": "Bg", "relative_intensity": null, "raman_active": true, "kinetic_energy": "O 84%"}, {"frequency_cm-1": 256, "symmetry": "Au (∥ b)", "relative_intensity": 5, "raman_active": false, "kinetic_energy": "O 86%"}, {"frequency_cm-1": 259, "symmetry": "Ag", "relative_intensity": null, "raman_active": true, "kinetic_energy": "O 84%"}, {"frequency_cm-1": 328, "symmetry": "Au (∥ b)", "relative_intensity": 0, "raman_active": false, "kinetic_energy": "O 62%, Li 31%"}, {"frequency_cm-1": 341, "symmetry": "Bu (⊥ b)", "relative_intensity": 3, "raman_active": false, "kinetic_energy": "O 62%, Li 29%"}, {"frequency_cm-1": 363, "symmetry": "Bu (⊥ b)", "relative_intensity": 4, "raman_active": false, "kinetic_energy": "O 78%"}, {"frequency_cm-1": 387, "symmetry": "Bg", "relative_intensity": null, "raman_active": true, "kinetic_energy": "O 83%, Li 16%"}, {"frequency_cm-1": 433, "symmetry": "Au (∥ b)", "relative_intensity": 0, "raman_active": false, "kinetic_energy": "O 96%"}, {"frequency_cm-1": 458, "symmetry": "Ag", "relative_intensity": null, "raman_active": true, "kinetic_energy": "O 76%, Li 24%"}, {"frequency_cm-1": 475, "symmetry": "Ag", "relative_intensity": null, "raman_active": true, "kinetic_energy": "Li 53%, O 46%", "motion": "stretches Li–O"}, {"frequency_cm-1": 488, "symmetry": "Au (∥ b)", "relative_intensity": 0, "raman_active": false, "kinetic_energy": "Li 52%, O 47%", "motion": "stretches Li–O"}, {"frequency_cm-1": 491, "symmetry": "Bg", "relative_intensity": null, "raman_active": true, "kinetic_energy": "Li 78%, O 22%", "motion": "stretches Li–O"}, {"frequency_cm-1": 505, "symmetry": "Bu (⊥ b)", "relative_intensity": 0, "raman_active": false, "kinetic_energy": "Li 53%, O 47%", "motion": "stretches Li–O"}, {"frequency_cm-1": 553, "symmetry": "Bu (⊥ b)", "relative_intensity": 100, "raman_active": false, "kinetic_energy": "O 55%, Li 39%", "motion": "stretches Li–O and Ir–O"}, {"frequency_cm-1": 595, "symmetry": "Au (∥ b)", "relative_intensity": 29, "raman_active": false, "kinetic_energy": "O 80%", "motion": "stretches Ir–O"}, {"frequency_cm-1": 609, "symmetry": "Bu (⊥ b)", "relative_intensity": 39, "raman_active": false, "kinetic_energy": "O 76%", "motion": "stretches Ir–O"}, {"frequency_cm-1": 614, "symmetry": "Bg", "relative_intensity": null, "raman_active": true, "kinetic_energy": "O 80%, Li 19%", "motion": "stretches Ir–O"}, {"frequency_cm-1": 617, "symmetry": "Bg", "relative_intensity": null, "raman_active": true, "kinetic_energy": "Li 67%, O 33%", "motion": "stretches Li–O"}, {"frequency_cm-1": 622, "symmetry": "Ag", "relative_intensity": null, "raman_active": true, "kinetic_energy": "O 95%", "motion": "stretches Ir–O"}, {"frequency_cm-1": 627, "symmetry": "Bu (⊥ b)", "relative_intensity": 3, "raman_active": false, "kinetic_energy": "Li 49%, O 44%", "motion": "stretches Li–O"}, {"frequency_cm-1": 635, "symmetry": "Au (∥ b)", "relative_intensity": 4, "raman_active": false, "kinetic_energy": "O 86%", "motion": "stretches Ir–O"}, {"frequency_cm-1": 710, "symmetry": "Bg", "relative_intensity": null, "raman_active": true, "kinetic_energy": "O 97%", "motion": "stretches Ir–O"}, {"frequency_cm-1": 711, "symmetry": "Ag", "relative_intensity": null, "raman_active": true, "kinetic_energy": "O 100%", "motion": "stretches Ir–O"}]}, "ground_state": {"method": "r²SCAN", "program": "dft", "energy_above_hull_meV_per_atom": 0, "magnetic_order": "antiferromagnetic"}, "notes_on_the_results": {"notes": ["The Born charges, as means over directions and each element's atoms, are 1.23 for K, 0.81 for Li, 2.48 for Ir and −1.75 for O. A line's dipole needn't follow from the mean Born charges, since their principal values run from 0.39 to 1.63 for Li, from −0.81 to 4.35 for Ir and from −3.21 to −0.85 for O.", "The remaining notes are on the crystal's structure and ground state.", "The ground state's band edges weren't searched for again with spin–orbit coupling, so its gap with that may be too wide.", "Without a U, the gap in r²SCAN of a compound with moments on an open d shell can be several times too narrow."]}, "run_times": {"this_property": ["r²SCAN finite-difference Γ-point phonons with their ground state (36 atoms, 54 k-points, spin-polarised): 17 min on 16 vCPUs (AMD EPYC).", "r²SCAN single point with Berry-phase polarisation, 28 runs (36 atoms, 112 k-points, spin-polarised): 28 s to 2.1 min each on 16 vCPUs (AMD EPYC), summing to 48 min.", "HSE06 single point (36 atoms, 16 k-points, spin-polarised): 70 s on 16 vCPUs (AMD EPYC).", "HSE06 DFPT permittivity and Born charges with their ground state (36 atoms, 16 k-points, further k-points of its own for the field's response, spin-polarised): 11 min on 32 vCPUs (AMD EPYC).", "Together these used 23 vCPU-hours."]}}